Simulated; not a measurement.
{"formula": "Zn4O(AsO4)2", "space_group": "P2_1/c", "property": "point defect", "of": {"defect": "F on O's site", "site": ["O", "4e", 0.4947, 0.1742, 0.0087]}, "method": {"name": "HSE06 supercell at one k-point, with the atoms held where r²SCAN left them after a search in PBEsol, and corrected for its size", "program": "VASP 6.6.1, with our DFT code for the band gap and the permittivities, and pydefect 0.10.1 for the correction"}, "notes": ["Only the nearest neighbours are listed, so longer bonds may be left out.", "The remaining notes are on the crystal's structure and ground state.", "The gap of an oxide of Zn, Cd, In or tetravalent Sn in r²SCAN is often half the real one."], "caution": "Some of these results are doubtful; see the notes after them.", "values": {"host_band_gap_eV": 3.8, "stable_charges": [1, 0], "further_charges_may_be_stable": true, "transition_levels": [{"charges": "+1/0", "above_valence_band_eV": 3.77, "below_conduction_band_eV": 0.04, "kind": "shallow donor"}]}, "structure": {"cell": {"a": 9.798, "b": 8.184, "c": 10.41, "beta": 120.9}, "sites": [["Zn", "4e", 0.0162, 0.1927, 0.0059], ["Zn", "4e", 0.295, 0.7428, 0.9578], ["Zn", "4e", 0.3457, 0.1816, 0.5226], ["Zn", "4e", 0.3986, 0.0207, 0.8453], ["As", "4e", 0.0013, 0.5166, 0.2146], ["As", "4e", 0.3431, 0.5048, 0.7348], ["O", "4e", 0.022, 0.0001, 0.1363], ["O", "4e", 0.055, 0.6572, 0.8867], ["O", "4e", 0.1053, 0.1709, 0.4043], ["O", "4e", 0.1931, 0.5725, 0.2838], ["O", "4e", 0.2604, 0.6631, 0.6154], ["O", "4e", 0.278, 0.1799, 0.1547], ["O", "4e", 0.3246, 0.5244, 0.8869], ["O", "4e", 0.4545, 0.0147, 0.6927], ["O", "4e", 0.4947, 0.1742, 0.0087]], "relaxed_in": "r²SCAN", "starting_structure": "a measured one from the Crystallography Open Database"}, "ground_state": {"method": "r²SCAN", "program": "our DFT code", "energy_above_hull_meV_per_atom": 0, "magnetic_order": "none"}, "notes_on_the_results": {"notes": ["Charges from +1 to −1 were calculated, in a supercell of 120 atoms whose images lie 10.4 Å apart. There, at one mean-value k-point, away from Γ, VASP relaxed 13 defect structures with PBEsol, and then, with r²SCAN, the best at each charge that the defect held. A relaxation stops, often at its first step in the second functional, once it is predicted to gain under 4 meV more in the first or 8 meV in the second, and that gain is counted. One that runs out of steps may have up to 50 meV left. The size correction (after Kumagai and Oba) uses a static permittivity of 8.8 to 14.5 by axis. Of three sites it is on the one that is lowest at a charge of +1, by 0.83 and 1.03 eV in PBEsol. Its other charges were started only there, and on another site its levels may differ. Of the nine sites that O has, only three were calculated.", "VASP then ran HSE06 on two of the defect's structures and on the perfect cell, with the atoms held. Those are the states that were stable in r²SCAN or might become so, and the hybrid hasn't tested any other charge. The valence-band top is the perfect cell's highest level, moved by r²SCAN's step from its k-point to the true top, and the gap of 3.8 eV is HSE06's by our DFT code.", "The study in r²SCAN has these doubts. At a charge of −1, but for the move of the conduction-band bottom to HSE06's, electrons are bound hardly more deeply than in the perfect crystal, if at all, and may lie on the host. So that charge isn't counted. Whether a charge more negative than +1 is stable isn't known, since that turns on an energy that this method can't give. The hybrid ran only on its structures, so a level beside a charge of −1 isn't settled here either.", "As the Fermi level rises through the gap, the defect's charge goes from +1 to 0. (+1/0) is shallow: no deeper state of its electron was found, and a hydrogen-like model with a calculated band mass of 0.31 free-electron masses binds it by roughly 0.035 eV. No negative state was found to be stable in the gap (though the crossing (+1/−1) lies only 0.13 eV inside the conduction band).", "Counting from the valence-band top, the study from r²SCAN's energies, in the same gap, has (+1/−1) at 3.76 eV. Not all of that study's levels are settled.", "At a charge of +1, it has 3 Zn at 2.02 to 2.21 Å, where O had 4 Zn at 1.93 to 2.08 Å (of which 1 Zn is now 2.98 Å away), and one Zn atom has moved 0.8 Å away from the defect's site.", "At a charge of −1 the extra electrons spread widely from each of the search's usual starting structures that settled in PBEsol, whose conduction band lies too low. So four distorted starting structures were relaxed again at a k-point where that band lies 0.78 eV higher. The lowest structure that kept those electrons localised was relaxed in r²SCAN at the usual k-point, and kept them there too.", "A shallow level's depth isn't the hybrid's own, since the model takes its mass and permittivity from the study in r²SCAN. HSE06 often makes so wide a gap too narrow, by a few tenths of an eV or, in the widest, by over 2 eV, so levels may lie further from one edge or both than is given, and one just inside the true gap may be missed.", "Another form of this crystal is 1 meV per atom lower, so this one may be unstable to a distortion that this supercell can't hold."], "on_the_method": {"known_error": "Twenty donors' levels were 0.13 eV from measured ones on average, but the eight deeper than 0.1 eV were 0.3 off and the worst 1.2."}}, "run_times": {"this_property": ["Our DFT code, r²SCAN single point (60 atoms, 16 k-points): 12 s on 16 vCPUs (AMD EPYC).", "Our DFT code, HSE06 single point with band energies (60 atoms, 20 k-points, bands at 1 k-point): 49 min on 32 vCPUs (AMD EPYC).", "Our DFT code, r²SCAN single point with band energies (60 atoms, 36 k-points, bands at 4 k-points): 19 s on 16 vCPUs (AMD EPYC).", "Our DFT code, r²SCAN DFPT Γ-point phonons, permittivity and Born charges with their ground state (60 atoms, 24 k-points, further k-points of its own for the field's response): 12 min on 16 vCPUs (AMD EPYC).", "pydefect, finite-size charge corrections, 15 runs: 2 to 3 s each on 4 vCPUs (AMD EPYC), summing to 35 s.", "Its runs, timed or not, include those on the perfect crystal, and the semilocal search for the defect's structures."]}}